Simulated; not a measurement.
{"formula": "La3CS2", "space_group": "Fddd", "property": "orbital make-up of the electronic states", "method": {"name": "r²SCAN, with Löwdin's projections of the states", "program": "our DFT code", "known_error": "In our tests on 61 crystals, our DFT code and VASP agreed within 0.05 eV on a centre and 1 point on a share nine times in ten, but another choice of orbitals often changes a share by 10 to 60% of itself, and typically moves a centre by 0.1 eV, or by 0.3 for an early metal's d and 0.7 for a metal's p."}, "notes": ["Our DFT code projects the states on free atoms' orbitals, made orthogonal by Löwdin's method, and our own script averages over energy, so counts and shares are approximate.", "A shell's centre is the mean energy of the middle 80% of its filled states, over all its element's atoms, and its marks are the means around their 10% and 90% points. Its count includes its share of the bonds, so a formally empty shell has one too.", "Energies are from the Fermi level, and states are counted down to −12 eV, or −17 for La 5d, C 2p and S 3p. A shell may have gaps between its marks, so its centre is a mean and needn't be a level. Weight in a distant band can pull a mark far out, and the centre too.", "Densities of states are of both spins, and are converged to about 5%, except beside narrow peaks and in dips. Those at the Fermi level are averaged over about 0.1 eV, so beside a steep edge they take in its tail.", "The rest of the states lies in shells that aren't named, such as most elements' outer s, or in no orbital, as between the atoms. Most metals' empty p shells aren't projected on, so their neighbours' counts and shares take in part of that weight.", "The d shell of La is wide enough to take in part of the neighbours' states, so its weight in the filled states and at the Fermi level can be too high.", "The f shell of La is empty in the free atom, so its count is mixed in from other states, and its weight in the filled states and at the Fermi level depends much on the projection."], "structure": {"origin_choice": 2, "cell": {"a": 8.241, "b": 11.599, "c": 24.355}, "sites": [["La", "16e", 0.3473, 0.125, 0.125], ["La", "32h", 0.1124, 0.3619, 0.2139], ["C", "16g", 0.125, 0.125, 0.0408], ["S", "16g", 0.125, 0.125, 0.377], ["S", "16g", 0.125, 0.125, 0.5443]], "relaxed_in": "r²SCAN", "starting_structure": "a calculated one from the Alexandria database"}, "values": {"filled_shells": {"La 5d": {"electrons_per_atom": 1.9, "centre_eV": null, "lower_mark_eV": null, "upper_mark_eV": -0.6}, "La 4f": {"electrons_per_atom": 0.2, "centre_eV": -2.39, "lower_mark_eV": -5.0, "upper_mark_eV": -0.5}, "C 2p": {"electrons_per_atom": 3.2, "centre_eV": -1.46, "lower_mark_eV": -1.9, "upper_mark_eV": -1.1}, "S 3p": {"electrons_per_atom": 4.6, "centre_eV": -4.21, "lower_mark_eV": -5.0, "upper_mark_eV": -3.5}}, "states_at_the_fermi_level_per_eV_per_atom": 0.29, "mean_states_per_eV_per_atom_in_ranges_from_the_fermi_level": {"−1.5 to 0 eV": 0.46, "−0.3 to 0 eV": 0.25, "0 to 0.3 eV": 0.36, "0 to 1.5 eV": 0.53}, "shares_at_the_fermi_level_percent": {"La 5d": 76, "La 4f": 11, "C 2p": 5, "S 3p": 5, "the rest": 4}, "states_at_the_fermi_level_per_eV_per_atom_of_its_element": {"La 5d": 0.44, "La 4f": 0.062, "C 2p": 0.094, "S 3p": 0.041}}, "ground_state": {"method": "r²SCAN", "program": "our DFT code", "energy_above_hull_meV_per_atom": 8, "magnetic_order": "none"}, "notes_on_the_results": {"notes": ["Part of La 5d lies far down, among the s bands, which pull its lower mark down to −9.4 eV, and can pull its centre too, which comes out at −3.12 eV, so neither is given as a value.", "Within 1.5 eV of the Fermi level the density of states, per eV and atom and averaged over about 0.1 eV, is highest (1.49) at −1.35 eV. It stays above half of that from −1.83 to −1.18 eV, which reaches beyond those 1.5 eV. Within 1.5 eV of the Fermi level it is lowest (0.083) at −0.85 eV."]}, "run_times": {"this_property": ["Our DFT code, r²SCAN single point with density of states (24 atoms, 6×6×6 k-mesh, 10×10×10 k-mesh for the density of states): 2.2 min on 16 vCPUs (AMD EPYC)."]}}